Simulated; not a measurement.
{"formula": "MgAl2O4", "space_group": "Fd-3m", "property": "large polarons", "method": {"name": "r²SCAN, by Fröhlich's model and Feynman's solution of it, from the band masses, the Born charges and the vibrations at Γ", "program": "dft", "known_error": "In our tests on six simple semiconductors and halides, the electrons' coupling lay within 20% of the value that follows from measurements in five (listed by Devreese, arXiv:cond-mat/0004497) and was half of it in CuCl (whose measured phonon we took from memory), and holes, edges of d or f bands and compounds of Pb, Bi or Po weren't tested."}, "notes": ["Masses are in electron masses, at the polar phonons' energy from each band edge, and α is the Fröhlich coupling. The model leaves out short-range forces, which can trap a carrier whatever its α.", "Here k is in the reciprocal vectors of the cell that is given.", "The remaining notes are on the crystal's structure and ground state.", "The gap in r²SCAN is typically 20 to 30% too narrow, by our tests."], "caution": "Some of these results are doubtful; see the notes after them.", "structure": {"origin_choice": 2, "cell": {"a": 8.084}, "sites": [["Mg", "8a", 0.125, 0.125, 0.125], ["Al", "16d", 0.5, 0.5, 0.5], ["O", "32e", 0.2636, 0.2636, 0.2636]], "relaxed_in": "r²SCAN", "starting_structure": "a measured one from the Crystallography Open Database"}, "values": {"electron_frohlich_coupling": 1.61, "electron_polaron_binding_meV": 165, "electron_polaron_mass_m_e": 0.54, "hole_frohlich_coupling": 7.18, "hole_polaron_binding_meV": null, "hole_polaron_mass_m_e": null, "mean_longitudinal_polar_phonon_meV": 100}, "ground_state": {"method": "r²SCAN", "program": "dft", "energy_above_hull_meV_per_atom": 0, "magnetic_order": "none"}, "notes_on_the_results": {"notes": ["ε∞ is 2.90 and ε₀ is 7.93, and 1/ε∞ − 1/ε₀, as a mean over directions, is 0.218. The longitudinal polar modes that screen most lie between 77 and 106 meV.", "Electrons, at Γ: the conductivity mass is 0.40, and α uses ⟨√m⟩² = 0.40. Summed over the polar modes, α is 1.61, and with a mean phonon of 100 meV the length √(ħ/2mω) is 9.8 Å. The polaron is bound by 165 meV, and its mass is 0.54.", "Holes, at a point near k = (0.24, 0.24, 0.05): the conductivity mass is 6.2, and α uses ⟨√m⟩² = 7.9. Summed over the polar modes, α is 7.18, and with a mean phonon of 100 meV the length √(ħ/2mω) is 2.2 Å. The polaron is bound by 840 meV, and its mass is 200. With the band's anisotropy, the coupling is taken to add to the polaron's mass as α = 8.03 would in a round band. By direction and band, the masses run from about 3.3 to 15 or more, so one mass stands for them only roughly. The polaron's binding and mass count as no value, since so strongly coupled a carrier may well trap itself and hop, which a large polaron's model doesn't describe. At Γ the valence bands are within 0.02 eV of this edge, which a parabola with that conductivity mass wouldn't be, so the holes' values are rough."]}, "run_times": {"this_property": ["r²SCAN DFPT Γ-point phonons, permittivity and Born charges with their ground state (14 atoms, 4×4×4 k-mesh, 4×4×4 k-mesh for the field's response in a reduced basis): 1.9 min on 4 vCPUs (Intel Xeon).", "r²SCAN single point with band energies, 2 runs (14 atoms, 4×4×4 k-mesh): 2 s (bands at 1 k-point) and 6 s (bands at 49 k-points) on 4 vCPUs.", "r²SCAN single point with band energies (14 atoms, 4×4×4 k-mesh, bands at 197 k-points): 5 s on 16 vCPUs (Intel Xeon).", "Together these used 9.3 vCPU-minutes."]}}